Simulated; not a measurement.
{"film": "amorphous In–Ga–Zn oxide (In:Ga:Zn = 2:1:3)", "defect": "an oxygen vacancy", "method": "Plane-wave PAW DFT in VASP 6.6.1, with the potentials In_d, Ga_d_GW, Zn, O and H, at 450 eV, in a periodic amorphous cell of about 72 metal atoms, made self-consistent at the one k-point (¼, ¼, ¼). Each run begins with a rough one in PBEsol, which in a charged cell gives a BRMIX warning, as it starts from neutral atoms. Every run is a single point at a structure that r²SCAN relaxed in our DFT code, in a cell that a learned potential had quenched. A defect's structure is a minimum from a search about one site. It needn't be the lowest there, nor its charge the stable one. The cell has one defect for about 100 O, and a uniform background cancels any charge. Its O are matched to the perfect film's by the least movement, which also names any vacant site, and a distance from the defect is from the nearest of that site and its H. r²SCAN and LAK are meta-GGAs, and HSE06 is a screened hybrid. A quadrupole coupling, as NMR sees it, is C_Q = eQV_zz/h, where V_zz is the largest principal value in size of the electric field gradient at the nucleus, with the atoms at rest and no spin. η is that tensor's asymmetry, from 0 to 1, and near 1 the sign of C_Q means little. Q is 2.85783 for ²H, −25.58 for ¹⁷O, 772 for ¹¹⁵In, 107 for ⁷¹Ga and 122 for ⁶⁷Zn, in mb (Pyykkö, Mol. Phys. 116, 1328, 2018), the last good to 8%. The cores are frozen, so their polarisation is left out. The atoms described are any H, any hydroxyl's O, the nearest metal to any H on metal and, where electrons are trapped, the nearby metal or pair of metals whose spheres gain most s electrons in r²SCAN. Beside an H, those must also match the metals that hold the electrons in our DFT code. If that leaves no O or no metal, the most changed one is added, which is that within 4 Å whose 1s level the defect moves most, up or down. In, Ga and Zn count as bonded to O within 2.65, 2.35 and 2.5 Å, and to H within 2.45, 2.2 and 2.25, and H to O within 1.3.", "film's_making": "The film is modelled by 7 cubic, periodic and stoichiometric cells of 162 atoms, with no surface and no hydrogen of their own. A learned potential cooled each from a melt, at 10 K/ps from 1,900 to 700 K, at no pressure. 3 more of this film's cells were dropped for beginning to crystallise. r²SCAN relaxed the cells to zero pressure, though a cube keeps a shear stress of about 1 GPa, and aged them: it put a vacancy (neutral, and +2) or a proton at each O, or a hydride beside each metal atom, relaxed, undid that and relaxed again, and kept any form that was over 0.04 eV lower with no O–O or metal–metal bond. A wider search can still find lower ones. A sputtered or ALD film isn't made so, and its structure may differ.", "known_errors": "Against PySCF's r²SCAN with all electrons in 11 small molecules, the gradients at In, Ga and Zn were on average 10 to 12% too small with the usual potentials, and 2 to 4% with semicore ones, which free the next s and p shells. With either they were about 4% too small at O, and 3% too large at H. In four cells of amorphous InGaZnO₄, semicore potentials raised In's by 10%, Ga's by 9% and Zn's by 4%. No value here is corrected for that. In five defects' cells with the usual potentials, a cutoff of 600 eV or four k-points moved an element's in r²SCAN by under 1% on average. No larger cell was tried, and no second code has repeated a film.", "lab_check": "Against seven measured couplings of Zn, Ga and O in crystalline oxides and hydroxides, r²SCAN's median miss was 20%, which misses our bar of 15%, LAK's 20% and HSE06's 18%. r²SCAN's were 20 to 26% too small at three Ga, 43% at the one Zn, and up to 17% too large at three O. With semicore potentials, which we tried afterwards, its median miss was 18%. We found none at In or H, or in a film.", "series": "Quadrupole couplings: oxygen vacancies in amorphous In–Ga–Zn oxide (In:Ga:Zn = 2:1:3)", "cell": {"name": "cell 4, site 109", "atoms_with_no_defect": "In24 Ga12 Zn36 O90", "side_Å": 12.63, "film's_density_g/cm³": 6.06}, "charge": "0", "metals_about_the_vacant_site_in_the_perfect_film": "GaZn3", "atoms_within_4_Å_of_the_defect_or_described_below,_by_their_numbers_in_this_cell,_xyz_in_Å": "the vacant site: 0.00 0.00 0.00; Ga 30: -0.22 1.47 -0.48; Zn 55: 1.70 -0.15 -0.18; Zn 36: 0.07 -0.41 1.87; Zn 47: -2.13 -0.74 -0.94; O 150: -2.06 1.25 -0.82; O 89: -1.84 -0.45 2.17; O 113: 0.19 2.99 0.49; O 151: 2.14 -0.80 -2.04; O 126: -1.16 -0.73 -2.74; O 102: -1.92 -2.41 0.05; O 135: 2.63 1.63 -0.50; O 82: 0.21 2.19 -2.23; O 121: 0.57 1.21 2.95; O 76: 0.44 -2.34 2.21; O 91: 2.91 -1.15 0.97; Zn 50: -0.31 -3.30 0.63; Ga 29: -0.23 2.76 2.26; Zn 44: 0.63 -0.96 -3.45; O 130: 0.83 -3.49 -1.02; In 5: -1.63 1.21 -3.19; In 7: 2.32 1.85 -2.66; Zn 70: -2.79 -2.08 1.96", "about_this_form": ["In r²SCAN this form's highest filled level lies 0.3 to 0.7 eV under the conduction edge. "], "nuclei": [{"nucleus": "¹⁷O of atom 130", "is": "the most changed O within 4 Å", "neighbours_(and_how_many_O_each_metal_has)": "Zn at 1.94 Å (5 O), Zn at 2.01 Å (4 O), In at 2.21 Å (6 O), In at 2.21 Å (5 O)", "from_the_defect_Å": 3.73, "in_the_perfect_film": "Zn at 1.93 Å (5 O), Zn at 2.02 Å (4 O), Zn at 2.09 Å (5 O), In at 2.17 Å (6 O)", "moved_from_there_Å": 0.52, "in_the_perfect_film_in_r²SCAN": {"C_Q_MHz": -1.24, "η": 0.73}, "C_Q_MHz": {"r²SCAN": 2.08, "LAK": 1.95, "HSE06": 2.15}, "η": {"r²SCAN": 0.85, "LAK": 0.91, "HSE06": 0.87}}, {"nucleus": "⁷¹Ga of atom 30", "is": "a metal with a share of the trapped electrons", "neighbours": "O at 1.86, 1.88 and 1.94 Å; nearest metal Zn at 2.53 Å", "from_the_defect_Å": 1.56, "in_the_perfect_film": "O at 1.81, 1.85, 1.87 and 1.88 Å; nearest metal Zn at 2.88 Å", "moved_from_there_Å": 0.36, "s_electrons_gained_in_r²SCAN": 0.07, "in_the_perfect_film_in_r²SCAN": {"C_Q_MHz": 16.9, "η": 0.87}, "C_Q_MHz": {"r²SCAN": 14.7, "LAK": 15.7, "HSE06": 15.6}, "η": {"r²SCAN": 0.14, "LAK": 0.04, "HSE06": 0.08}}, {"nucleus": "⁶⁷Zn of atom 55", "is": "a metal with a share of the trapped electrons", "neighbours": "O at 1.95, 2.02 and 2.03 Å; nearest metal Ga at 2.53 Å", "from_the_defect_Å": 1.72, "in_the_perfect_film": "O at 1.93, 1.97, 1.98 and 1.99 Å; nearest metal Zn at 2.96 Å", "moved_from_there_Å": 0.27, "s_electrons_gained_in_r²SCAN": 0.06, "in_the_perfect_film_in_r²SCAN": {"C_Q_MHz": -9.8, "η": 0.88}, "C_Q_MHz": {"r²SCAN": 8.4, "LAK": 9.0, "HSE06": -9.5}, "η": {"r²SCAN": 0.91, "LAK": 0.99, "HSE06": 1.0}}], "other_atoms_within_4_Å": {"columns": "the atom (and its neighbours), its distance from the defect in Å, C_Q in MHz in the perfect film in r²SCAN, the same here in r²SCAN, LAK and HSE06, and η here in r²SCAN", "rows": ["Zn 36 (3 O, was 4 O) 1.91 -7.2 17.5 17.2 17.4 0.19", "Zn 47 (4 O, was 5 O) 2.44 -13.1 -19.2 -19.5 -20.1 0.73", "O 150 (In2GaZn) 2.55 3.06 3.32 3.10 3.36 0.64", "O 89 (GaZn2) 2.88 4.57 4.62 4.20 4.84 0.55", "O 113 (InGa2) 3.04 4.52 3.91 3.66 4.10 0.08", "O 151 (Zn4) 3.06 -3.29 -2.52 -2.45 -2.63 0.69", "O 126 (In2Zn2) 3.07 2.17 2.50 2.31 2.63 0.50", "O 102 (InZn3, was In2Zn2) 3.09 1.56 2.17 2.06 2.26 0.46", "O 135 (In2Zn2) 3.13 -2.83 -2.41 -2.25 -2.54 0.59", "O 82 (In3Ga) 3.14 2.11 2.39 2.28 2.47 0.78", "O 121 (InGaZn) 3.24 5.74 5.71 5.32 5.97 0.21", "O 76 (Zn4) 3.25 3.52 3.63 3.48 3.68 0.72", "O 91 (InZn2) 3.28 5.05 5.81 5.51 5.98 0.36", "Zn 50 (4 O) 3.38 13.4 14.3 14.6 14.8 0.69", "Ga 29 (4 O) 3.58 5.2 5.2 5.2 5.4 0.08", "Zn 44 (4 O) 3.64 20.3 18.8 19.2 19.2 0.71", "In 5 (6 O) 3.78 -339 -324 -321 -344 0.79", "In 7 (6 O) 3.99 212 207 207 217 0.14", "Zn 70 (5 O, was 4 O) 4.00 26.3 -8.8 -8.9 -9.3 0.90"]}, "run_times": ["r²SCAN ground state, with core levels and field gradients, in VASP, 2 runs (161 to 162 atoms): 672 to 1,017 s each on 16 vCPUs (Intel Xeon).", "LAK ground state, with core levels and field gradients, in VASP (161 atoms): 685 s on 16 vCPUs (AMD EPYC).", "HSE06 ground state, with core levels and field gradients, in VASP (161 atoms): 3,200 s on 16 vCPUs (AMD EPYC)."]}